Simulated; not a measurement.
{"material": "amorphous SiO₂/largely crystalline HfO₂ with an oxide layer of 75% V and 25% Ta", "family": "dipole layers between amorphous silica and largely crystalline hafnia", "design": {"dopant": "Ta", "codopant": "V", "share": 75}, "added_cations_1e14_per_cm2": {"Ta": 1.81, "V": 5.44}, "method": "Learned potentials made this structure. NEP89 quenched the two films, and PET-MAD relaxed them, and then, with every mass set to 25 u, melted the middle of the stack at 5000 K, held it at 3200 K for 4.5 ps, cooled it to 1400 K in 9 ps and then to 100 K, and relaxed it. r²SCAN at 500 eV (PAW, Γ point, dipole correction) then relaxed it for up to 12 steps, towards 0.12 eV/Å. Atoms tagged 0 stayed where the potentials put them, and those tagged 2 moved as one body. The undoped stacks' and crystalline oxides' values were calculated beforehand in the DFT code, with the same PAW files. A threshold shift is the vacuum step of a blank, which is the same stack with a layer of HfO₂, less this stack's.", "check_against_measurements": "This method missed its check: for six elements, differences between mean shifts were 0.32 V off, where 0.25 was allowed and predicting no change gives 0.44. That supports a large change's direction, and not its size. The other quantities are unchecked. No measured shift was compared for V.", "limits": "There is no silicon channel, gate metal or fixed charge, and the layer was put at the interface by hand. The potentials have no explicit long-range electrostatics. PET-MAD's energies favour large dipoles more than r²SCAN's do, so it probably exaggerates differences between layers. The slab's free faces can set its gap. The melt's height is fixed by an assumed volume for each oxide, which the added thickness mostly repeats.", "note": "This is one small glass. Its step scatters from glass to glass by 0.6 to 1.2 V, depending on the layer, so only the mean of many is a prediction. A state's shares are as the DFT code divides it among the atoms, and another division would give other shares.", "zero_of_the_shifts": "The blank only adds HfO₂ to HfO₂, which should shift nothing, yet its vacuum step lies 0.26 ± 0.05 V from that of the stack with no layer, for an unknown cause. So the zero of these shifts is unsure by about that much, and those from the blank were mostly more negative than the measured ones.", "threshold_shift_of_all_cells_V": {"mean": -0.383, "standard_error": 0.068, "cells": 124, "mean_from_the_stack_with_no_layer": -0.123}, "r2SCAN": {"vacuum_step_hafnia_less_silica_eV": -0.94, "slab_gap_eV": 2.217, "highest_filled_state_shares": {"O": 0.93, "Si": 0.0, "Hf": 0.06, "V": 0.01, "Ta": 0.0}, "lowest_empty_state_shares": {"O": 0.24, "Si": 0.03, "Hf": 0.0, "V": 0.73, "Ta": 0.0}, "threshold_shift_V": -0.474, "largest_force_left_eV_per_angstrom": 0.067, "dopants": {"Ta": {"effective_coordination_number": 4.38, "oxygen_bond_angstrom": 1.893, "share_of_its_oxygens_on_Si": 0.11, "share_of_its_oxygens_on_Hf": 0.56}, "V": {"effective_coordination_number": 3.96, "oxygen_bond_angstrom": 1.717, "share_of_its_oxygens_on_Si": 0.22, "share_of_its_oxygens_on_Hf": 0.57}}, "Si_O_Si_bridges": 45, "oxygens_on_one_Si": 6, "O_O_bonds": 0}, "structure_from_the_learned_potentials": {"cell_angstrom": [10.5, 10.5, 30.0], "elements": "O O O O O Si Si O Si Si Si O Si Si O O O Si O Si Si O O Si Si Si O O O O O Si O O O O O O O O Si O O O Si O O O O O O O O Si O O O Si Si O Si Si Si O Si O Si O O O O O Hf O O O Hf O Hf O O O O O O O Hf O O O Hf Hf O O O O Hf O O O O O O Hf Hf O Hf O Hf O O Hf O O Hf Hf O O Hf O Hf O Hf O Hf O Hf O O Hf O Hf O O Hf O O O O O O O Hf Hf V O O Ta O O O O O O O V O O V O O O V V O O Ta V O O O O", "tags": "1010110000001111001011010011000100110011101000010101110010110100101101102112222212121122122122212121111111122221112221122112111222121212212112111111111111111111111111111111", "positions_angstrom": [[9.574, 7.299, 10.318], [6.463, 9.793, 5.308], [8.312, 6.033, 12.252], [7.145, 3.904, 5.689], [5.99, 4.916, 12.411], [9.444, 0.686, 9.127], [5.062, 9.721, 6.146], [4.737, 3.018, 6.232], [2.286, 0.317, 6.226], [1.471, 7.931, 7.495], [6.609, 5.971, 8.582], [3.157, 4.156, 7.962], [1.738, 6.346, 11.569], [9.481, 5.889, 11.16], [1.267, 8.172, 9.04], [2.703, 6.077, 12.822], [5.326, 6.929, 8.207], [5.747, 4.28, 6.424], [1.295, 7.924, 11.441], [3.699, 2.698, 7.422], [0.252, 8.425, 10.244], [5.034, 2.772, 11.141], [3.79, 0.089, 5.59], [3.377, 5.181, 13.991], [8.681, 3.822, 6.257], [6.807, 9.943, 8.576], [10.108, 9.924, 9.984], [4.207, 9.068, 11.647], [4.597, 8.189, 6.037], [6.177, 4.528, 7.975], [0.676, 4.201, 8.601], [3.89, 2.16, 10.17], [8.748, 3.639, 7.877], [8.982, 10.395, 5.369], [0.368, 5.548, 11.904], [6.742, 5.939, 10.154], [1.889, 9.407, 6.938], [8.011, 6.479, 7.861], [9.852, 2.12, 9.782], [7.798, 0.609, 9.156], [2.164, 4.368, 9.241], [4.516, 2.015, 8.641], [6.277, 2.468, 13.437], [9.978, 0.842, 7.585], [9.97, 1.032, 5.97], [5.452, 10.163, 7.686], [8.366, 7.775, 5.546], [2.58, 3.127, 10.2], [2.732, 6.909, 7.243], [0.2, 0.686, 14.863], [0.962, 0.732, 5.362], [6.509, 10.253, 12.145], [6.884, 4.826, 15.562], [3.345, 10.367, 12.117], [9.45, 2.54, 5.61], [2.49, 1.681, 7.1], [6.218, 7.58, 12.095], [7.912, 9.303, 5.887], [5.816, 8.973, 11.397], [6.317, 9.07, 9.86], [9.066, 6.73, 6.601], [6.787, 6.123, 11.746], [4.341, 6.862, 6.897], [4.889, 5.607, 5.992], [5.315, 3.472, 12.576], [9.337, 5.275, 5.919], [9.748, 3.612, 9.133], [6.31, 10.484, 14.844], [0.046, 7.358, 6.931], [2.314, 5.719, 10.152], [9.147, 4.623, 10.224], [7.828, 9.237, 7.521], [9.557, 9.456, 23.152], [6.843, 6.0, 20.699], [3.938, 2.393, 20.94], [0.17, 0.706, 22.872], [6.889, 7.706, 24.242], [5.737, 2.456, 24.682], [4.298, 2.454, 23.162], [2.929, 9.448, 24.624], [9.305, 9.536, 21.033], [0.485, 5.957, 24.688], [1.582, 6.049, 20.667], [5.738, 5.96, 24.682], [6.834, 2.665, 20.346], [9.29, 2.352, 21.05], [6.89, 4.207, 24.248], [2.928, 5.951, 24.636], [3.94, 9.498, 21.058], [0.171, 4.204, 22.875], [9.554, 2.456, 23.154], [2.763, 7.719, 20.639], [2.892, 0.705, 22.677], [5.418, 4.204, 22.866], [2.929, 2.447, 24.641], [0.291, 5.845, 16.876], [9.556, 5.956, 23.151], [1.493, 2.863, 20.36], [0.486, 2.454, 24.692], [9.191, 1.622, 18.626], [6.283, 0.699, 19.084], [0.684, 0.787, 19.718], [9.503, 7.5, 19.274], [5.035, 2.266, 18.997], [0.196, 5.902, 19.247], [0.76, 2.657, 16.987], [10.431, 9.372, 19.141], [5.419, 7.702, 22.856], [4.3, 5.952, 23.161], [2.895, 7.692, 22.676], [8.176, 2.46, 24.62], [7.944, 7.868, 20.506], [6.664, 7.771, 18.829], [4.121, 6.013, 21.041], [1.638, 7.702, 24.261], [1.636, 4.201, 24.268], [8.145, 4.206, 22.663], [1.501, 9.233, 20.497], [5.413, 6.134, 19.247], [8.145, 0.71, 22.663], [6.886, 0.707, 24.245], [6.156, 2.691, 17.255], [2.534, 0.686, 20.599], [8.177, 9.457, 24.612], [2.948, 4.302, 20.516], [9.406, 5.808, 21.023], [7.81, 0.624, 20.362], [2.893, 4.194, 22.684], [0.486, 9.454, 24.689], [4.302, 9.453, 23.154], [1.147, 7.855, 18.175], [1.638, 0.702, 24.263], [8.366, 9.703, 18.81], [0.173, 7.707, 22.867], [7.982, 4.328, 20.467], [5.738, 9.456, 24.675], [8.177, 5.96, 24.614], [9.305, 8.053, 16.641], [8.147, 7.704, 22.66], [4.053, 7.691, 19.12], [6.653, 9.458, 20.833], [5.416, 0.706, 22.86], [7.357, 9.132, 17.029], [5.193, 9.471, 19.263], [5.917, 0.713, 13.499], [6.767, 7.58, 15.72], [1.924, 10.088, 12.817], [9.862, 1.192, 16.542], [7.348, 4.769, 18.442], [2.484, 4.743, 15.273], [8.716, 2.99, 16.466], [5.503, 9.52, 17.31], [0.28, 10.336, 17.397], [3.532, 2.816, 17.438], [8.299, 0.254, 16.312], [0.365, 7.52, 16.608], [3.937, 3.788, 13.37], [3.748, 0.586, 19.042], [5.823, 6.208, 15.724], [4.616, 4.264, 19.326], [4.18, 0.63, 13.305], [3.32, 0.774, 10.778], [10.338, 2.392, 19.683], [0.663, 9.691, 14.028], [4.581, 6.16, 14.499], [1.086, 8.334, 15.158], [2.151, 3.858, 16.964], [7.339, 3.803, 16.955], [9.815, 4.08, 19.201], [9.875, 9.233, 13.244], [5.062, 5.984, 17.182], [2.036, 4.836, 18.58]]}, "structure_after_r2SCAN": {"cell_angstrom": [10.5, 10.5, 30.0], "elements": "O O O O O Si Si O Si Si Si O Si Si O O O Si O Si Si O O Si Si Si O O O O O Si O O O O O O O O Si O O O Si O O O O O O O O Si O O O Si Si O Si Si Si O Si O Si O O O O O Hf O O O Hf O Hf O O O O O O O Hf O O O Hf Hf O O O O Hf O O O O O O Hf Hf O Hf O Hf O O Hf O O Hf Hf O O Hf O Hf O Hf O Hf O Hf O O Hf O Hf O O Hf O O O O O O O Hf Hf V O O Ta O O O O O O O V O O V O O O V V O O Ta V O O O O", "tags": "1010110000001111001011010011000100110011101000010101110010110100101101102112222212121122122122212121111111122221112221122112111222121212212112111111111111111111111111111111", "positions_angstrom": [[9.618, 7.304, 10.286], [6.463, 9.793, 5.308], [8.392, 6.097, 12.243], [7.145, 3.904, 5.689], [6.11, 4.966, 12.434], [9.432, 0.701, 9.122], [5.062, 9.721, 6.146], [4.737, 3.018, 6.232], [2.286, 0.317, 6.226], [1.471, 7.931, 7.495], [6.609, 5.971, 8.582], [3.157, 4.156, 7.962], [1.79, 6.42, 11.512], [9.548, 5.91, 11.15], [1.286, 8.204, 9.033], [2.844, 6.21, 12.69], [5.326, 6.929, 8.207], [5.747, 4.28, 6.424], [1.303, 7.99, 11.429], [3.699, 2.698, 7.422], [0.264, 8.461, 10.228], [5.026, 2.929, 11.148], [3.79, 0.089, 5.59], [3.523, 5.45, 13.942], [8.681, 3.822, 6.257], [6.807, 9.943, 8.576], [10.094, 9.941, 9.968], [4.234, 9.075, 11.652], [4.597, 8.189, 6.037], [6.177, 4.528, 7.975], [0.676, 4.201, 8.601], [3.932, 2.233, 10.176], [8.748, 3.639, 7.877], [8.982, 10.395, 5.369], [0.445, 5.593, 11.885], [6.769, 5.957, 10.152], [1.889, 9.407, 6.938], [8.011, 6.479, 7.861], [9.842, 2.13, 9.782], [7.786, 0.623, 9.143], [2.164, 4.381, 9.232], [4.516, 2.015, 8.641], [6.288, 2.508, 13.414], [9.978, 0.842, 7.585], [9.97, 1.032, 5.97], [5.452, 10.163, 7.686], [8.366, 7.775, 5.546], [2.58, 3.143, 10.198], [2.732, 6.909, 7.243], [0.344, 1.157, 14.746], [0.962, 0.732, 5.362], [6.522, 10.308, 12.104], [7.041, 5.337, 15.526], [3.426, 10.407, 12.13], [9.45, 2.54, 5.61], [2.49, 1.681, 7.1], [6.294, 7.629, 12.09], [7.912, 9.303, 5.887], [5.842, 8.998, 11.389], [6.328, 9.063, 9.85], [9.066, 6.73, 6.601], [6.867, 6.174, 11.739], [4.341, 6.862, 6.897], [4.889, 5.607, 5.992], [5.354, 3.573, 12.601], [9.337, 5.275, 5.919], [9.749, 3.62, 9.134], [6.567, 10.542, 14.809], [0.046, 7.358, 6.931], [2.324, 5.761, 10.092], [9.18, 4.634, 10.241], [7.828, 9.237, 7.521], [9.678, 10.052, 23.085], [6.961, 6.559, 20.606], [4.085, 2.982, 20.886], [0.291, 1.302, 22.806], [7.01, 8.302, 24.176], [5.858, 3.052, 24.615], [4.419, 3.05, 23.096], [3.05, 10.043, 24.558], [9.423, 10.109, 20.951], [0.606, 6.552, 24.621], [1.71, 6.641, 20.6], [5.859, 6.555, 24.615], [6.993, 3.27, 20.296], [9.442, 2.919, 20.973], [7.01, 4.802, 24.181], [3.049, 6.547, 24.569], [4.063, 10.086, 20.992], [0.292, 4.8, 22.809], [9.676, 3.052, 23.088], [2.889, 8.313, 20.58], [3.013, 1.3, 22.61], [5.539, 4.8, 22.8], [3.05, 3.042, 24.574], [0.353, 6.349, 16.824], [9.677, 6.552, 23.084], [1.68, 3.389, 20.238], [0.607, 3.049, 24.625], [9.332, 2.243, 18.505], [6.383, 1.291, 19.118], [0.783, 1.344, 19.648], [9.605, 8.078, 19.184], [5.17, 2.855, 18.943], [0.326, 6.496, 19.189], [0.94, 3.148, 17.007], [10.529, 9.941, 19.045], [5.54, 8.298, 22.79], [4.421, 6.548, 23.095], [3.016, 8.288, 22.61], [8.297, 3.056, 24.553], [8.068, 8.415, 20.445], [6.778, 8.354, 18.757], [4.247, 6.615, 20.968], [1.758, 8.297, 24.195], [1.757, 4.797, 24.201], [8.266, 4.802, 22.596], [1.623, 9.801, 20.376], [5.516, 6.732, 19.18], [8.266, 1.306, 22.596], [7.007, 1.303, 24.179], [6.392, 3.22, 17.243], [2.648, 1.29, 20.522], [8.298, 10.053, 24.546], [3.08, 4.88, 20.452], [9.517, 6.443, 20.96], [7.937, 1.183, 20.336], [3.014, 4.79, 22.617], [0.608, 10.05, 24.622], [4.423, 10.048, 23.087], [1.236, 8.39, 18.066], [1.759, 1.298, 24.197], [8.468, 10.323, 18.718], [0.294, 8.303, 22.801], [8.136, 4.904, 20.403], [5.859, 10.052, 24.609], [8.298, 6.556, 24.548], [9.385, 8.601, 16.567], [8.268, 8.3, 22.594], [4.168, 8.282, 19.043], [6.786, 10.008, 20.792], [5.537, 1.302, 22.794], [7.455, 9.715, 16.901], [5.326, 10.056, 19.223], [6.02, 0.753, 13.496], [6.796, 8.058, 15.695], [1.935, 10.276, 12.692], [10.02, 1.742, 16.42], [7.585, 5.339, 18.349], [2.559, 5.195, 15.212], [8.946, 3.562, 16.339], [5.646, 10.175, 17.272], [0.396, 10.886, 17.305], [3.725, 3.399, 17.371], [8.428, 0.863, 16.225], [0.43, 8.015, 16.537], [4.035, 3.977, 13.455], [3.858, 1.185, 18.979], [5.909, 6.66, 15.671], [4.764, 4.848, 19.287], [4.289, 0.551, 13.38], [3.485, 0.83, 10.81], [10.468, 2.942, 19.582], [0.694, 10.104, 13.97], [4.721, 6.461, 14.387], [1.177, 8.798, 15.091], [2.294, 4.386, 16.942], [7.563, 4.339, 16.904], [9.993, 4.672, 19.195], [9.863, 9.64, 13.26], [5.121, 6.457, 17.119], [2.187, 5.421, 18.517]]}, "run_times": ["melt and quench of 2 cells with the learned potential PET-MAD, 64 runs (172 atoms): 4,335 to 5,712 s each on 4 vCPUs (AMD EPYC).", "r²SCAN relaxation, 128 runs (172 atoms): 114 to 1,247 s each on 16 vCPUs (AMD EPYC, Intel Xeon).", "HSE06 single point, 4 runs (172 atoms): 740 to 2,369 s each on 16 vCPUs (AMD EPYC, Intel Xeon)."]}